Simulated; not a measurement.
{"formula": "Rb3AuH6", "space_group": "I4/mmm", "property": "refractive index and optical absorption", "method": {"name": "r²SCAN by independent particles, moved to HSE06's gap, without excitons, local fields, phonons or spin–orbit coupling", "program": "dft", "known_error": "In our tests on 54 crystals with direct gaps over 1.2 eV, it missed the refractive index measured below the gap by 3% on average, while Abbe numbers were about a quarter too high, and absorption near the edge was often only half the measured."}, "notes": ["If p, d or f levels of Au form a band edge, spin–orbit coupling mixes them, which can brighten a weak or forbidden transition, though not one that parity forbids, and can shrink the spread between polarisations.", "The onsets share the error of HSE06's gap. In our tests on 150 semiconductors to which it gave 1 to 4 eV, HSE06 missed the measured gap by 0.3 eV on average, and was up to about 1 eV too narrow in ionic ones.", "Coordinates of k are in the reciprocal axes of the conventional cell.", "The remaining notes are on the crystal's structure and ground state.", "The gap in r²SCAN is typically 20 to 30% too narrow, by our tests."], "caution": "Some of these results are doubtful; see the notes after them.", "structure": {"cell": {"a": 5.72, "c": 12.406}, "sites": [["Rb", "2a", 0, 0, 0], ["Rb", "4d", 0, 0.5, 0.25], ["Au", "2b", 0, 0, 0.5], ["H", "4e", 0, 0, 0.2227], ["H", "8j", 0.2148, 0.5, 0]], "relaxed_in": "r²SCAN", "starting_structure": "a calculated one, made by putting other elements into a structure from the Materials Project or the Crystallography Open Database and relaxing it with the learned potential PET-OMat"}, "values": {"refractive_index_at_long_wavelengths": 1.74, "electronic_permittivity": 3.02, "refractive_index_at_589_nm": 1.8, "birefringence_at_long_wavelengths": 0.032, "birefringence_at_589_nm": 0.007, "abbe_number": null, "onset_of_direct_absorption_at_1_per_μm_eV": 3.78, "onset_above_band_gap_eV": 1.48, "onset_of_direct_absorption_at_10_per_μm_eV": 3.89, "direct_absorption_at_589_nm_per_μm": 0, "efficiency_of_an_ideal_solar_cell_0.5_μm_thick_by_direct_absorption_percent": 0.2}, "ground_state": {"method": "r²SCAN", "program": "dft", "energy_above_hull_meV_per_atom": 32, "magnetic_order": "none"}, "notes_on_the_results": {"notes": ["Every transition is moved up by 0.74 eV, which makes the least direct gap 3.21 eV, as in HSE06. The band gap in HSE06 is 2.30 eV, and without phonons nothing is absorbed between the two.", "The transition across r²SCAN's least direct gap, at a point near k = (0, 0, 0.6), is forbidden or nearly so: its Kane energy 2|p|²/m is under 0.01 eV. The first transition at that point whose mean Kane energy is 1 eV or more lies 1.46 eV higher.", "Direct absorption that is under 1 per μm, but can still matter in a thick piece, begins at the least direct gap of 3.21 eV.", "Some polarisation reaches 1 per μm at 3.77 eV, and at 3.86 eV all of them do, a spread of 0.09 eV. By axis, it is first reached at 3.86 eV across c and 3.77 eV along c.", "Up to 10 eV, the mean ε₂, smoothed by 0.1 eV, has peaks of 2.3 at 4.1 eV, 3.3 at 6.1 eV, 2.7 at 7.3 eV and 2.7 at 8.1 eV.", "The mean index rises by 0.0525 from 656 to 486 nm, for an Abbe number of 15.3, which doesn't count, since with phonons the crystal would absorb some of that light across its indirect gap.", "Sunlight (AM1.5G) offers 8.9 mA/cm² above the band gap of 2.30 eV, of which a film 500 nm thick on a mirror, with no reflection at its front, absorbs 0.1 by direct transitions. With only the radiative loss of a perfect absorber with that gap, a film's efficiency would be 0.2%. With so indirect a gap a real film also absorbs with a phonon's help, as silicon does, and could be far more efficient."]}, "run_times": {"this_property": ["HSE06 single point with band energies (10 atoms, 75 k-points, bands at 5 k-points): 13 s on 16 vCPUs (AMD EPYC).", "r²SCAN single point with independent-particle optics (10 atoms, 75 k-points, 66 bands, k·p interpolation between the k-points): 20 s on 4 vCPUs (AMD EPYC).", "r²SCAN single point with independent-particle optics (10 atoms, 75 k-points, 1 k-point for the optics, 17 empty bands): 6 s on 4 vCPUs (AMD EPYC).", "Together these used 5.2 vCPU-minutes."]}}